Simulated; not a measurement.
{"formula": "LiSrAlF6", "space_group": "P-31c", "property": "relaxed structure and ground state", "method": {"name": "BLYP", "program": "dft", "in_general": "The crystal is relaxed with density functional theory in a plane-wave PAW code, using BLYP, a GGA functional, with spin. DFT starts from a learned potential's guess (PET-MAD or PET-OMat) where that lies near the starting structure, and from the starting structure too where the guess goes far. A few collinear magnetic orders are tried wherever a moment survives, and the relaxation keeps the starting symmetry unless such an order lowers it. All this is at 0 K, for perfectly ordered crystals, without zero-point energy, spin–orbit coupling, a Hubbard U or long-range dispersion forces."}, "structure": {"cell": {"a": 5.189, "c": 10.423}, "sites": [["Li", "2c", "1/3", "2/3", 0.25], ["Sr", "2b", 0, 0, 0], ["Al", "2d", "2/3", "1/3", 0.25], ["F", "12i", 0.0321, 0.3865, 0.6491]], "relaxed_in": "BLYP", "starting_structure": "a calculated one from the Materials Project", "before_relaxation": {"space_group": "P-31c", "cell": {"a": 5.04, "c": 10.247}, "sites": [["Li", "2c", "1/3", "2/3", 0.25], ["Sr", "2b", 0, 0, 0], ["Al", "2d", "2/3", "1/3", 0.25], ["F", "12i", 0.0279, 0.3861, 0.649]]}}, "values": {"volume_Å3_per_atom": 13.5, "density_g_per_cm3": 3.22, "formation_energy_eV_per_atom": -3.744, "band_gap_eV": 7.28, "least_direct_gap_eV": 7.31, "magnetic_order": "none"}, "notes_on_the_results": {"notes": ["Relaxed LiSrAlF₆: space group P-31c, 18 atoms in the primitive cell, 13.50 Å³ per atom, 3.22 g/cm³", "Neighbours: Li has 6 F at 2.06 Å [LiF₆ octahedron, angles 74 to 96°]. Sr has 6 F at 2.48 Å [SrF₆ octahedron, angles 85 to 95°]. Al has 6 F at 1.84 Å [AlF₆ octahedron, angles 85 to 94°]. F has 1 Al at 1.84 Å, 1 Li at 2.06 Å and 1 Sr at 2.48 Å. The shortest Li–Al distance is 3.00 Å, Li–Sr 3.97 Å and Sr–Al 3.97 Å.", "Formation energy: −3.744 eV per atom, from bcc Li (space group Im-3m), fcc Sr (space group Fm-3m), fcc Al (space group Fm-3m) and F₂ molecules.", "Magnetism: no moments survive from a start with parallel spins.", "Band gap (BLYP): 7.28 eV, indirect, from a point near k = (0.22, 0.22, 0.33) to Γ. The least direct gap is 7.31 eV, at Γ. Here k is in the reciprocal axes of the conventional cell."]}, "run_times": {"this_calculation": ["BLYP single point, 2 runs (18 atoms): 20 s (196 k-points) and 24 s (48 k-points, spin-polarised) on 4 vCPUs (Intel Xeon).", "BLYP relaxation (18 atoms, 48 k-points, 6 steps): 25 s on 4 vCPUs (Intel Xeon).", "BLYP single point with band energies, 3 runs (18 atoms, 48 k-points): from 12 s (bands at 15 k-points) to 19 s (bands at 36 k-points) on 4 vCPUs (Intel Xeon), summing to 43 s.", "Together these used 7.5 vCPU-minutes."]}}